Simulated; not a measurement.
{"formula": "NaGeTaO5", "space_group": "C2/c", "property": "lattice thermal conductivity", "of": {"temperature_K": 600}, "method": {"name": "the phonons' Boltzmann equation with three-phonon, four-phonon and isotope scattering, and wave-like tunnelling between branches, on forces from r²SCAN", "program": "The DFT code, phono3py 4.13 and FourPhonon 1.3, with our own scripts for the force constants", "known_error": "In our tests near 300 K, some in PBEsol, crystals that were too anharmonic for this method or had imaginary modes came out at 0.3 to 4 times the measured value."}, "notes": ["An element's sites are numbered in the order in which the structure lists them.", "Wavevectors q are in the reciprocal axes of the conventional cell. After ≡ comes the shortest equivalent one.", "The values leave out spin–orbit coupling.", "The remaining notes are on the crystal's structure and ground state.", "In a wide-gap oxide of Ti, V, Nb, Ta, Mo or W, the gap in r²SCAN is typically 0 to 15% below the measured edge of absorption, by our tests."], "caution": "Some of these results are doubtful; see the notes after them.", "values": {"conductivity_W_per_m_K": null}, "structure": {"cell": {"a": 6.851, "b": 8.914, "c": 7.412, "beta": 114.89}, "sites": [["Na", "4e", 0, 0.3264, 0.25], ["Ge", "4e", 0, 0.6823, 0.25], ["Ta", "4a", 0, 0, 0], ["O", "4e", 0, 0.0665, 0.25], ["O", "8f", 0.0976, 0.2058, 0.6118], ["O", "8f", 0.1957, 0.4391, 0.911]], "relaxed_in": "r²SCAN", "starting_structure": "a measured one from the Crystallography Open Database"}, "ground_state": {"method": "r²SCAN", "program": "dft", "energy_above_hull_meV_per_atom": 0, "magnetic_order": "none"}, "notes_on_the_results": {"notes": ["The conductivity isn't settled, since at 600 K the calculated widths of its phonons are on average 11.0% of their frequencies, and we trust this perturbation theory only up to 8%. Without four-phonon scattering, whose calculated rates are unsure once they are so high, the mean width would be 6.8%. The fitted force constants give no imaginary phonon.", "The solution itself came to 1.67 W/(m K), as a mean over directions. That and the figures below may be far off, and count as no values. In our tests, crystals that were too anharmonic mostly came out at 0.4 to 0.9 times their measured conductivities, but CuI at 4 times. The force constants were fitted to the forces in 86 randomly displaced supercells, with Born charges found by perturbation theory with r²SCAN.", "By direction, the solution came to 1.55 W/(m K) along a, 1.34 along b and 2.08 along c.", "The heat capacity is 2.96 MJ/(m³ K). In displacements as large as classical thermal motion's, the cubic forces are 22% of the harmonic ones. The strongest bonds set that figure, which says little of a loosely held atom. Over all the modes, most of which carry little heat, the phonons' widths are on average 11.0% of their frequencies, and would be 6.8% without four-phonon scattering. Four-phonon collisions make 26% of the scattering of those that carry the heat.", "Half of the heat is carried by phonons below 69 cm⁻¹, and nine tenths below 609, in a spectrum that reaches 958. Half is carried by free paths of over 2.0 nm, in modes that hold 1.7% of the heat capacity. Half is carried by phonons that are faster than 2.9 km/s, and half by those that live longer than 0.71 ps. These medians follow whichever modes still carry the heat, so more scattering can raise them.", "By frequency, in steps of 100 cm⁻¹ from zero, the shares of the heat are 56, 11, 7, 6, 5, 4 and 8%, with 3% above 700. By branch, counted from the lowest at each wavevector, the first 6 carry 16, 23, 13, 1, 1 and 3%, and the other 42 together 42%.", "These are the 8 modes with the largest shares of the heat on this mesh of 490 wavevectors, each with its number of equivalent wavevectors, its frequency, speed and lifetime, and their joint share: branch 3 at q = (0, 1/5, 0), ×2, 46 cm⁻¹, 5.9 km/s, 5.7 ps, 3.2%; branch 3 at q = (0, 0, 1/7), ×2, 44 cm⁻¹, 5.9 km/s, 4.6 ps, 2.3%; branch 2 at q = (0, 0, 1/7), ×2, 27 cm⁻¹, 4.2 km/s, 8.6 ps, 2.2%; branch 2 at q = (0, 1/5, 1/7), ×4, 39 cm⁻¹, 4.2 km/s, 4.4 ps, 2.0%; branch 3 at q = (1/7, 0, −1/7), ×2, 43 cm⁻¹, 5.8 km/s, 3.9 ps, 2.0%; branch 2 at q = (0, 1/5, 0), ×2, 23 cm⁻¹, 2.8 km/s, 14 ps, 1.8%; branch 1 at q = (0, 0, 1/7), ×2, 18 cm⁻¹, 2.8 km/s, 14 ps, 1.6%; branch 1 at q = (0, 1/5, 1/7), ×4, 31 cm⁻¹, 3.0 km/s, 5.9 ps, 1.4%. The modes nearest Γ also stand for the longer waves that the mesh misses, so their shares, and those of the lowest frequencies, depend on the mesh. The four-phonon rates are sampled at random, so the lifetime and share of a mode that is scattered mostly that way can be far off.", "It would be 26% higher without four-phonon scattering, the same with one isotope of each element, and 1% lower by relaxation times, which treat every collision as resisting the flow. Tunnelling between modes gives 41% of it, or 0.68 W/(m K), which is left out of the shares of the heat above. Our own correction for the longest sound waves, which phono3py's mesh samples poorly, gives 7% of the conductivity. In grains of 100 nm, whose walls scatter every phonon, it is 1.58 W/(m K), or 95% as much. That includes 0.68 W/(m K) of tunnelling, which was calculated again with the walls' scattering added to the modes' widths. Of the heat in those grains, tunnelling aside, half is carried below 90 cm⁻¹ and nine tenths below 612, and the lowest three branches carry 48%. With tunnelling, the conductivity within such a grain is 1.50 W/(m K) along a, 1.26 along b and 1.98 along c. Tunnelling isn't calculated again for the mean values without four-phonon scattering and with one isotope of each element, but is held at 0.68 W/(m K).", "By the fitted force constants, the lowest optical mode at Γ is 68 cm⁻¹, with 71% of its kinetic energy on O (46% on O3 and 18% on O2) and 22% on Ge; and the lowest mode of the waves that double the cell, at the zone-boundary point q = (1, 0, 0) ≡ (0, 1, 0), is 23 cm⁻¹, with 61% of its kinetic energy on Ta, 27% on Na and 11% on O. Under 40 cm⁻¹ the fit can be off by tens of cm⁻¹, and can hide a weak instability. A mode can be low because its atoms are heavy, so these shares needn't show which atom is held most loosely.", "At 600 K its phonons are strongly damped. Heat then also shifts their frequencies, which is left out, and can change the value by a third or more.", "A separate calculation of its harmonic spectrum, by frozen waves, found no imaginary mode at its own wavevectors."]}, "run_times": {"this_property": ["Drawing of randomly displaced supercells: 2 s on 4 vCPUs (AMD EPYC).", "r²SCAN single point, 72 runs: from 7 s (64 atoms, 6 k-points) to 19 s (80 atoms, 9 k-points) on 16 vCPUs (AMD EPYC), summing to 14 min.", "r²SCAN single point, 18 runs: from 13 s (48 atoms, 6 k-points) to 21 s (48 atoms, 2×2×2 k-mesh) on 4 vCPUs (AMD EPYC), summing to 5.1 min.", "r²SCAN DFPT permittivity and Born charges with their ground state (16 atoms, 48 k-points, further k-points of its own for the field's response): 20 s on 16 vCPUs (AMD EPYC).", "phono3py and FourPhonon, phonon Boltzmann transport with three-phonon scattering and randomly sampled four-phonon processes, after a fit of force constants to given forces (16 atoms, 490 three-phonon q-points): 6.5 min on 16 vCPUs (Intel Xeon).", "Together these used 5.8 vCPU-hours."]}}